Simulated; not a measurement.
{"material": "amorphous Zn₀.₇Ti₀.₃O₁.₃ on GaN", "family": "amorphous insulators on GaN and silicon carbide", "design": {"channel": "GaN", "host": "Zn", "guest": "Ti", "share": 0.3, "nitrogen": 0}, "what": "one cell of amorphous Zn₀.₇Ti₀.₃O₁.₃", "formula": "Ti16Zn38O70", "method": "Quenched from the melt with the learned potential PET-MAD, which also gave the vibrations, and relaxed with its cell in r²SCAN (our DFT code). The gap with vibrations is from one snapshot, so its difference from the gap at rest is noisy. A gap is at Γ. It passes over one filled level for every 20 anions, and up to as many empty ones that are spread over fewer than ten atoms. The optical permittivity is from r²SCAN in VASP.", "check_against_measurements": {"summary": "Barriers for holes were compared with 18 photoemission values from three groups, mostly of simple oxides on GaN. A change of insulator within one group's values was 0.63 eV off, against 1.03 eV for predicting no change, but among the metal oxides alone it was hardly better than predicting no change. Barriers for electrons failed the same check (1.6 eV off, no better than no change), and oxynitrides, the interface's own dipole and the other properties are unchecked.", "properties": {"barrier for holes": {"bar": "missed, with an error in a change of 0.63 eV, where 0.5 was allowed and predicting no change gives 1.03", "least_change_taken_as_resolved": "0.65 eV"}}, "failed": {"barrier for electrons": "an error in a change of 1.63 eV, against a bar of 0.50 and 1.60 for predicting no change"}}, "known_limit": "Against 12 measured cases on GaN and SiC, ten of this method's conduction edges were within about 0.8 eV, as often high as low. MgO's was about 3 eV too low, and that of an oxide of Al and Ti 1.5 eV too high. So a change in the barrier for electrons between insulators was no better than predicting none.", "caveats": ["By our own rule, a cell is partly crystallised if its cations' strongest Bragg peak is over half a perfect crystal's. Glassy ones have 0.15 to 0.4 of it, and some lie between.", "The hybrid's gaps of these glasses can miss those of real films by about 2 eV either way. Silica's is 9.9 eV against a measured 8.9 (Afanas'ev and Stesmans, 2000), and MgO's barriers on GaN are 2.3 eV for holes and 0.1 for electrons, against a measured 1.2 and 2.8 (Supardan and colleagues, 2019)."], "quench_ps": 14.7, "partly_crystallised": false, "density_g_cm3": 4.864, "optical_permittivity_zz": 4.278, "gap_ev": {"r2scan": 2.934, "hse06": 4.168, "dielectric_dependent_pbe0": 4.743, "dielectric_dependent_pbe0_with_vibrations": 4.294}, "cations": {"Ti": {"anions_around": 5.062, "median_bond_angstrom": 1.896}, "Zn": {"anions_around": 4.263, "median_bond_angstrom": 1.994}}, "largest_force_left_ev_angstrom": 0.041, "structure_from_learned_potential": {"lattice_angstrom": [[11.548, 0.0, 0.0], [0.0, 11.548, 0.0], [0.0, 0.0, 11.548]], "sites_fractional": [["Zn", 0.1569, 0.665, 0.3532], ["O", 0.6827, 0.4281, 0.3132], ["O", 0.8292, 0.991, 0.0747], ["O", 0.5678, 0.7858, 0.4883], ["O", 0.4002, 0.373, 0.4215], ["O", 0.0115, 0.0757, 0.5082], ["O", 0.2922, 0.7598, 0.3423], ["Zn", 0.5719, 0.8345, 0.3257], ["O", 0.68, 0.8748, 0.6934], ["Zn", 0.7519, 0.2003, 0.8374], ["O", 0.6532, 0.5515, 0.11], ["O", 0.3477, 0.271, 0.0262], ["O", 0.7916, 0.179, 0.2458], ["O", 0.0377, 0.7713, 0.3619], ["Zn", 0.9246, 0.5905, 0.8388], ["O", 0.5502, 0.6854, 0.7003], ["Zn", 0.1835, 0.6033, 0.7771], ["Zn", 0.3155, 0.8079, 0.925], ["Zn", 0.6799, 0.5886, 0.7231], ["Zn", 0.5173, 0.8964, 0.6348], ["O", 0.7901, 0.1213, 0.6804], ["Zn", 0.5696, 0.3749, 0.4235], ["Zn", 0.0146, 0.91, 0.4655], ["Ti", 0.3274, 0.894, 0.4144], ["Zn", 0.3256, 0.2321, 0.3434], ["Zn", 0.1818, 0.9625, 0.0746], ["Ti", 0.4921, 0.2871, 0.117], ["Zn", 0.9449, 0.6624, 0.6025], ["O", 0.4357, 0.1691, 0.8474], ["Ti", 0.5139, 0.0428, 0.8948], ["Ti", 0.2079, 0.2211, 0.0882], ["Zn", 0.3365, 0.5755, 0.0005], ["Zn", 0.413, 0.622, 0.7691], ["O", 0.3784, 0.5796, 0.5824], ["Zn", 0.5852, 0.3611, 0.6709], ["Zn", 0.9347, 0.1689, 0.6164], ["Ti", 0.5134, 0.6242, 0.53], ["O", 0.6415, 0.2661, 0.5315], ["O", 0.7157, 0.6528, 0.3634], ["O", 0.4399, 0.9499, 0.3238], ["Zn", 0.9535, 0.3392, 0.9854], ["O", 0.4772, 0.419, 0.1981], ["Ti", 0.1661, 0.1006, 0.5423], ["O", 0.1923, 0.5076, 0.347], ["Zn", 0.782, 0.969, 0.7768], ["O", 0.0358, 0.6818, 0.7412], ["Ti", 0.3495, 0.4774, 0.2847], ["O", 0.4527, 0.1902, 0.2344], ["O", 0.2401, 0.1012, 0.1821], ["O", 0.3322, 0.4936, 0.8477], ["Zn", 0.0796, 0.6932, 0.041], ["Zn", 0.1825, 0.1027, 0.8234], ["O", 0.6815, 0.8125, 0.9696], ["Ti", 0.7875, 0.032, 0.305], ["Ti", 0.6674, 0.4428, 0.988], ["O", 0.68, 0.9331, 0.2475], ["O", 0.5376, 0.7237, 0.2032], ["O", 0.2038, 0.6657, 0.9418], ["O", 0.1265, 0.1073, 0.9867], ["Zn", 0.7203, 0.8438, 0.5342], ["O", 0.9877, 0.4157, 0.8352], ["O", 0.4204, 0.3307, 0.6941], ["Zn", 0.3688, 0.7498, 0.188], ["Zn", 0.5863, 0.7949, 0.8309], ["O", 0.0558, 0.5574, 0.1489], ["O", 0.2494, 0.3435, 0.2245], ["O", 0.9663, 0.3785, 0.3013], ["O", 0.228, 0.2261, 0.4816], ["Zn", 0.4053, 0.1605, 0.6755], ["Ti", 0.2545, 0.8832, 0.6899], ["Zn", 0.8058, 0.3467, 0.2332], ["O", 0.5184, 0.0279, 0.0517], ["O", 0.8718, 0.7925, 0.5077], ["O", 0.2192, 0.2906, 0.8414], ["O", 0.367, 0.8736, 0.5676], ["Zn", 0.8557, 0.832, 0.9863], ["O", 0.9223, 0.9297, 0.8525], ["O", 0.8746, 0.7076, 0.2155], ["Ti", 0.6709, 0.1195, 0.5687], ["O", 0.2889, 0.7371, 0.7415], ["Zn", 0.8445, 0.4016, 0.7127], ["O", 0.2725, 0.0612, 0.6694], ["O", 0.9238, 0.9648, 0.3182], ["Zn", 0.047, 0.8451, 0.7839], ["O", 0.0786, 0.3206, 0.0947], ["O", 0.6056, 0.5003, 0.573], ["O", 0.9455, 0.5729, 0.4543], ["Zn", 0.9617, 0.4086, 0.4609], ["O", 0.0835, 0.1818, 0.7026], ["Zn", 0.7669, 0.155, 0.0769], ["O", 0.8769, 0.1948, 0.9483], ["O", 0.1764, 0.4512, 0.6621], ["Ti", 0.6162, 0.5716, 0.2725], ["O", 0.9178, 0.675, 0.9768], ["O", 0.1159, 0.8806, 0.6203], ["Zn", 0.4049, 0.027, 0.1776], ["O", 0.9513, 0.3382, 0.6041], ["O", 0.4532, 0.6916, 0.9349], ["O", 0.8376, 0.5682, 0.6941], ["O", 0.6682, 0.0603, 0.8714], ["O", 0.7061, 0.3478, 0.787], ["O", 0.4827, 0.5739, 0.3692], ["O", 0.4581, 0.9148, 0.8158], ["O", 0.8285, 0.4206, 0.0687], ["Zn", 0.8746, 0.578, 0.1103], ["Ti", 0.0965, 0.4289, 0.224], ["O", 0.6932, 0.553, 0.8877], ["Zn", 0.9629, 0.0481, 0.9751], ["Ti", 0.1015, 0.3415, 0.7421], ["O", 0.5337, 0.0692, 0.6195], ["Ti", 0.8772, 0.6898, 0.3737], ["O", 0.326, 0.584, 0.1657], ["O", 0.2082, 0.9936, 0.4261], ["Zn", 0.6606, 0.9372, 0.082], ["O", 0.3237, 0.8763, 0.0866], ["O", 0.7279, 0.0204, 0.4597], ["Zn", 0.3203, 0.4172, 0.5695], ["Zn", 0.9787, 0.8495, 0.2154], ["Ti", 0.3795, 0.3403, 0.8652], ["O", 0.1963, 0.9242, 0.8438], ["O", 0.6454, 0.2724, 0.0681], ["Zn", 0.5842, 0.6922, 0.0416], ["O", 0.0502, 0.8601, 0.071], ["O", 0.511, 0.3964, 0.9507]]}, "structure_after_r2scan": {"lattice_angstrom": [[11.682, -0.035, -0.583], [-0.035, 11.023, -0.035], [-0.583, -0.035, 11.616]], "sites_fractional": [["Zn", 0.1513, 0.671, 0.3261], ["O", 0.7023, 0.4357, 0.306], ["O", 0.8397, 0.977, 0.0741], ["O", 0.5683, 0.7857, 0.5035], ["O", 0.4355, 0.3366, 0.4165], ["O", 0.0215, 0.0816, 0.4954], ["O", 0.2576, 0.8034, 0.3155], ["Zn", 0.5842, 0.829, 0.3353], ["O", 0.6824, 0.8801, 0.6992], ["Zn", 0.741, 0.2432, 0.828], ["O", 0.6644, 0.5658, 0.1036], ["O", 0.3419, 0.2684, 0.0263], ["O", 0.8075, 0.1762, 0.2583], ["O", 0.036, 0.7379, 0.4075], ["Zn", 0.916, 0.5682, 0.8346], ["O", 0.5628, 0.6407, 0.723], ["Zn", 0.1695, 0.6118, 0.7875], ["Zn", 0.307, 0.8149, 0.9364], ["Zn", 0.6698, 0.502, 0.735], ["Zn", 0.5196, 0.9179, 0.6177], ["O", 0.8027, 0.1384, 0.6928], ["Zn", 0.5865, 0.3074, 0.3463], ["Zn", 0.0066, 0.8989, 0.4816], ["Ti", 0.3242, 0.9267, 0.4052], ["Zn", 0.3423, 0.1994, 0.3379], ["Zn", 0.1842, 0.9572, 0.1089], ["Ti", 0.4908, 0.2889, 0.1099], ["Zn", 0.924, 0.6496, 0.616], ["O", 0.4362, 0.17, 0.8473], ["Ti", 0.5239, 0.0411, 0.8872], ["Ti", 0.2117, 0.222, 0.0933], ["Zn", 0.3314, 0.573, 0.0078], ["Zn", 0.4148, 0.6256, 0.7797], ["O", 0.3891, 0.5591, 0.5726], ["Zn", 0.5044, 0.3695, 0.5764], ["Zn", 0.9281, 0.1569, 0.6031], ["Ti", 0.5219, 0.622, 0.5357], ["O", 0.7043, 0.2715, 0.4728], ["O", 0.7087, 0.6767, 0.3574], ["O", 0.4498, 0.9487, 0.3337], ["Zn", 0.9487, 0.3474, 0.9959], ["O", 0.4923, 0.4197, 0.2028], ["Ti", 0.1637, 0.1389, 0.5486], ["O", 0.2254, 0.511, 0.3662], ["Zn", 0.7819, 0.9922, 0.7831], ["O", 0.017, 0.6872, 0.7561], ["Ti", 0.3638, 0.475, 0.3023], ["O", 0.4861, 0.1838, 0.2342], ["O", 0.2602, 0.0997, 0.1922], ["O", 0.3251, 0.4984, 0.8509], ["Zn", 0.0756, 0.6881, 0.0483], ["Zn", 0.1845, 0.1072, 0.8295], ["O", 0.682, 0.8061, 0.9651], ["Ti", 0.7823, 0.0368, 0.3392], ["Ti", 0.6666, 0.4198, 0.0159], ["O", 0.6735, 0.9468, 0.2538], ["O", 0.5292, 0.7245, 0.2014], ["O", 0.195, 0.6717, 0.9514], ["O", 0.1263, 0.1087, 0.9941], ["Zn", 0.7277, 0.8551, 0.5483], ["O", 0.9962, 0.4088, 0.8516], ["O", 0.3885, 0.3376, 0.6894], ["Zn", 0.3619, 0.7474, 0.1976], ["Zn", 0.6025, 0.7885, 0.8106], ["O", 0.0771, 0.5773, 0.1826], ["O", 0.2634, 0.3341, 0.2374], ["O", 0.0023, 0.3747, 0.3166], ["O", 0.1718, 0.2995, 0.5224], ["Zn", 0.4153, 0.1604, 0.6738], ["Ti", 0.2612, 0.8847, 0.6837], ["Zn", 0.8378, 0.3516, 0.2616], ["O", 0.5297, 0.0141, 0.0422], ["O", 0.8691, 0.7879, 0.5213], ["O", 0.2133, 0.2895, 0.8319], ["O", 0.3559, 0.8776, 0.5546], ["Zn", 0.8521, 0.8201, 0.9619], ["O", 0.9254, 0.9287, 0.8537], ["O", 0.8741, 0.7092, 0.225], ["Ti", 0.6725, 0.1674, 0.585], ["O", 0.2838, 0.7298, 0.7323], ["Zn", 0.7902, 0.4307, 0.5461], ["O", 0.271, 0.0736, 0.665], ["O", 0.905, 0.9402, 0.3371], ["Zn", 0.0519, 0.8562, 0.7825], ["O", 0.0891, 0.3327, 0.0991], ["O", 0.6238, 0.4984, 0.5517], ["O", 0.905, 0.5413, 0.465], ["Zn", 0.0251, 0.4014, 0.4815], ["O", 0.0727, 0.1721, 0.7056], ["Zn", 0.7858, 0.1567, 0.0897], ["O", 0.8671, 0.1979, 0.9569], ["O", 0.1375, 0.478, 0.6718], ["Ti", 0.6172, 0.5734, 0.2713], ["O", 0.9112, 0.6563, 0.9781], ["O", 0.1158, 0.8843, 0.6213], ["Zn", 0.4345, 0.0147, 0.1723], ["O", 0.9404, 0.338, 0.604], ["O", 0.4365, 0.6971, 0.9429], ["O", 0.8187, 0.5454, 0.6909], ["O", 0.6685, 0.0838, 0.8658], ["O", 0.6332, 0.2955, 0.6828], ["O", 0.487, 0.5777, 0.3701], ["O", 0.4695, 0.9161, 0.7875], ["O", 0.837, 0.4114, 0.0983], ["Zn", 0.8528, 0.5848, 0.1145], ["Ti", 0.1175, 0.428, 0.2366], ["O", 0.7245, 0.4184, 0.8785], ["Zn", 0.9651, 0.0533, 0.9739], ["Ti", 0.0684, 0.3458, 0.7349], ["O", 0.5283, 0.0925, 0.584], ["Ti", 0.8835, 0.6874, 0.3835], ["O", 0.3243, 0.5721, 0.1728], ["O", 0.258, 0.0799, 0.429], ["Zn", 0.6761, 0.9333, 0.0873], ["O", 0.3305, 0.8835, 0.0936], ["O", 0.7375, 0.0273, 0.4876], ["Zn", 0.2709, 0.4384, 0.5865], ["Zn", 0.9359, 0.8734, 0.1934], ["Ti", 0.3632, 0.338, 0.8539], ["O", 0.2096, 0.9299, 0.8382], ["O", 0.6475, 0.2654, 0.0832], ["Zn", 0.5728, 0.7064, 0.0443], ["O", 0.0538, 0.8582, 0.0946], ["O", 0.5092, 0.3978, 0.9664]]}, "run_times": ["r²SCAN and HSE06 on the channel's crystal in our DFT code (4 atoms): 11 s on 16 vCPUs (Intel Xeon).", "melt, quench and vibrations of the glass with PET-MAD, 6 runs (124 atoms): 2,600 to 3,142 s each on 4 vCPUs (AMD EPYC).", "r²SCAN relaxation of the glass in our DFT code, 6 runs (124 atoms): 195 to 1,601 s each on 16 vCPUs (AMD EPYC, Intel Xeon).", "levels of the glass in our DFT code, once with HSE06 and twice with dielectric-dependent PBE0, 6 runs (124 atoms): 443 to 730 s each on 16 vCPUs (AMD EPYC, Intel Xeon).", "melt and quench of the insulator on the channel with PET-MAD, 10 runs (308 atoms): 1,702 to 4,162 s each on 16 vCPUs (AMD EPYC).", "r²SCAN relaxation of the stack in our DFT code, 10 runs (398 atoms): 483 to 1,217 s each on 16 vCPUs (AMD EPYC, Intel Xeon)."]}